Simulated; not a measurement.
{"material": "amorphous B₀.₉Sc₀.₁O₁.₅ on GaN", "family": "amorphous insulators on GaN and silicon carbide", "design": {"channel": "GaN", "host": "B", "guest": "Sc", "share": 0.1, "nitrogen": 0}, "what": "one cell of amorphous B₀.₉Sc₀.₁O₁.₅", "formula": "Sc5B45O75", "method": "Quenched from the melt with the learned potential PET-MAD, which also gave the vibrations, and relaxed with its cell in r²SCAN (our DFT code). The gap with vibrations is from one snapshot, so its difference from the gap at rest is noisy. A gap is at Γ. It passes over one filled level for every 20 anions, and up to as many empty ones that are spread over fewer than ten atoms. The optical permittivity is from r²SCAN in VASP.", "check_against_measurements": {"summary": "Barriers for holes were compared with 18 photoemission values from three groups, mostly of simple oxides on GaN. A change of insulator within one group's values was 0.63 eV off, against 1.03 eV for predicting no change, but among the metal oxides alone it was hardly better than predicting no change. Barriers for electrons failed the same check (1.6 eV off, no better than no change), and oxynitrides, the interface's own dipole and the other properties are unchecked.", "properties": {"barrier for holes": {"bar": "missed, with an error in a change of 0.63 eV, where 0.5 was allowed and predicting no change gives 1.03", "least_change_taken_as_resolved": "0.65 eV"}}, "failed": {"barrier for electrons": "an error in a change of 1.63 eV, against a bar of 0.50 and 1.60 for predicting no change"}}, "known_limit": "Against 12 measured cases on GaN and SiC, ten of this method's conduction edges were within about 0.8 eV, as often high as low. MgO's was about 3 eV too low, and that of an oxide of Al and Ti 1.5 eV too high. So a change in the barrier for electrons between insulators was no better than predicting none.", "caveats": ["By our own rule, a cell is partly crystallised if its cations' strongest Bragg peak is over half a perfect crystal's. Glassy ones have 0.15 to 0.4 of it, and some lie between.", "The hybrid's gaps of these glasses can miss those of real films by about 2 eV either way. Silica's is 9.9 eV against a measured 8.9 (Afanas'ev and Stesmans, 2000), and MgO's barriers on GaN are 2.3 eV for holes and 0.1 for electrons, against a measured 1.2 and 2.8 (Supardan and colleagues, 2019)."], "quench_ps": 14.1, "partly_crystallised": false, "density_g_cm3": 1.677, "optical_permittivity_zz": 1.955, "gap_ev": {"r2scan": 5.648, "hse06": 7.107, "dielectric_dependent_pbe0": 10.428, "dielectric_dependent_pbe0_with_vibrations": 10.367}, "cations": {"B": {"anions_around": 3.0, "median_bond_angstrom": 1.367}, "Sc": {"anions_around": 5.6, "median_bond_angstrom": 2.123}}, "largest_force_left_ev_angstrom": 0.059, "structure_from_learned_potential": {"lattice_angstrom": [[12.273, 0.0, 0.0], [0.0, 12.273, 0.0], [0.0, 0.0, 12.273]], "sites_fractional": [["O", 0.205, 0.5716, 0.0382], ["O", 0.2131, 0.3115, 0.2322], ["O", 0.4972, 0.3907, 0.4533], ["O", 0.4638, 0.1567, 0.0124], ["B", 0.9641, 0.8908, 0.8743], ["O", 0.7088, 0.0281, 0.864], ["B", 0.21, 0.3828, 0.4696], ["O", 0.389, 0.5992, 0.9874], ["B", 0.4582, 0.6619, 0.0469], ["O", 0.7143, 0.4237, 0.1387], ["O", 0.7438, 0.5587, 0.6174], ["O", 0.6787, 0.6095, 0.1318], ["B", 0.0527, 0.6409, 0.6913], ["O", 0.9331, 0.795, 0.9187], ["B", 0.1943, 0.2995, 0.8547], ["O", 0.2401, 0.2262, 0.9228], ["B", 0.1678, 0.8065, 0.1695], ["B", 0.0941, 0.338, 0.6943], ["B", 0.4344, 0.0888, 0.9305], ["B", 0.0259, 0.9286, 0.2493], ["B", 0.6439, 0.699, 0.0777], ["Sc", 0.4257, 0.5619, 0.4036], ["B", 0.2359, 0.1148, 0.9079], ["B", 0.3423, 0.7036, 0.2101], ["O", 0.7856, 0.9395, 0.0183], ["B", 0.9133, 0.2456, 0.3562], ["B", 0.605, 0.355, 0.4686], ["O", 0.5189, 0.0763, 0.4742], ["B", 0.3276, 0.2212, 0.4771], ["O", 0.562, 0.5159, 0.6636], ["O", 0.4226, 0.415, 0.2825], ["B", 0.4103, 0.2169, 0.0909], ["O", 0.1187, 0.6695, 0.6184], ["O", 0.6732, 0.091, 0.3576], ["Sc", 0.5923, 0.6263, 0.8265], ["O", 0.4348, 0.7093, 0.1441], ["B", 0.3115, 0.5404, 0.0431], ["B", 0.4143, 0.0439, 0.495], ["O", 0.2729, 0.8321, 0.6942], ["O", 0.6396, 0.2754, 0.4009], ["O", 0.8223, 0.4741, 0.9843], ["O", 0.0234, 0.3048, 0.6161], ["B", 0.1984, 0.4803, 0.7835], ["B", 0.9981, 0.5093, 0.1446], ["O", 0.3303, 0.0576, 0.9076], ["O", 0.1534, 0.8947, 0.5521], ["O", 0.099, 0.3886, 0.4574], ["O", 0.2727, 0.7902, 0.2016], ["O", 0.1181, 0.9023, 0.1931], ["O", 0.1397, 0.0637, 0.8894], ["O", 0.7962, 0.7361, 0.5692], ["B", 0.444, 0.4128, 0.1588], ["B", 0.6575, 0.4918, 0.6071], ["O", 0.982, 0.6175, 0.7633], ["O", 0.4638, 0.3082, 0.122], ["O", 0.229, 0.5834, 0.7883], ["O", 0.5584, 0.6867, 0.9989], ["O", 0.7575, 0.631, 0.9022], ["O", 0.3382, 0.1205, 0.5214], ["Sc", 0.9185, 0.6438, 0.9133], ["O", 0.5969, 0.9222, 0.9827], ["B", 0.2263, 0.2114, 0.191], ["B", 0.8341, 0.6998, 0.47], ["B", 0.6891, 0.8878, 0.0348], ["O", 0.6687, 0.7109, 0.7142], ["B", 0.0478, 0.1305, 0.2505], ["O", 0.0015, 0.2225, 0.2926], ["O", 0.445, 0.6416, 0.7444], ["B", 0.4345, 0.3448, 0.3684], ["O", 0.1782, 0.9989, 0.7117], ["O", 0.6681, 0.3989, 0.547], ["O", 0.9065, 0.4473, 0.1554], ["O", 0.1214, 0.2676, 0.7759], ["O", 0.0641, 0.8975, 0.8268], ["O", 0.1472, 0.132, 0.2021], ["O", 0.3263, 0.6193, 0.2792], ["Sc", 0.2849, 0.6783, 0.672], ["O", 0.9393, 0.7225, 0.445], ["B", 0.5562, 0.8309, 0.3702], ["B", 0.1796, 0.816, 0.4796], ["B", 0.5847, 0.0356, 0.3933], ["B", 0.4712, 0.5827, 0.6543], ["O", 0.1359, 0.442, 0.6952], ["O", 0.8108, 0.2159, 0.3254], ["O", 0.3164, 0.176, 0.1341], ["B", 0.8141, 0.4469, 0.0937], ["B", 0.1168, 0.6279, 0.0718], ["O", 0.9929, 0.0335, 0.2615], ["B", 0.3759, 0.8338, 0.4596], ["O", 0.2856, 0.7705, 0.4781], ["O", 0.5158, 0.0493, 0.8643], ["B", 0.6072, 0.0026, 0.9029], ["O", 0.2722, 0.4602, 0.4216], ["O", 0.4038, 0.5917, 0.5667], ["O", 0.4608, 0.7808, 0.4086], ["B", 0.0029, 0.7858, 0.3821], ["B", 0.7101, 0.1963, 0.3656], ["O", 0.2262, 0.406, 0.8639], ["B", 0.7341, 0.6722, 0.6373], ["O", 0.5824, 0.5883, 0.3865], ["O", 0.771, 0.6374, 0.4022], ["B", 0.1269, 0.988, 0.8089], ["O", 0.6412, 0.4824, 0.8923], ["O", 0.6904, 0.7955, 0.0971], ["Sc", 0.2279, 0.4634, 0.2569], ["O", 0.6458, 0.7703, 0.356], ["B", 0.6359, 0.5035, 0.1365], ["O", 0.3791, 0.9388, 0.492], ["O", 0.114, 0.7819, 0.3986], ["O", 0.5278, 0.4921, 0.1397], ["B", 0.798, 0.9856, 0.9163], ["O", 0.3368, 0.4601, 0.1152], ["O", 0.9635, 0.8504, 0.3013], ["B", 0.0178, 0.3304, 0.5084], ["B", 0.7351, 0.5226, 0.9259], ["O", 0.2538, 0.2915, 0.5208], ["O", 0.3857, 0.2474, 0.3832], ["O", 0.0125, 0.5784, 0.0498], ["B", 0.6634, 0.6611, 0.381], ["O", 0.8964, 0.9806, 0.8673], ["O", 0.9269, 0.2979, 0.4535], ["O", 0.5591, 0.9384, 0.3456], ["O", 0.1121, 0.7314, 0.1077], ["O", 0.0797, 0.5166, 0.2153], ["B", 0.2041, 0.9069, 0.6531]]}, "structure_after_r2scan": {"lattice_angstrom": [[12.17, -0.095, 0.318], [-0.095, 12.941, -0.537], [0.318, -0.537, 12.048]], "sites_fractional": [["O", 0.2123, 0.6028, 0.0566], ["O", 0.1979, 0.3164, 0.2145], ["O", 0.4824, 0.3942, 0.4294], ["O", 0.4808, 0.154, 0.0149], ["B", 0.0095, 0.8798, 0.908], ["O", 0.7408, 0.9925, 0.8705], ["B", 0.1925, 0.3826, 0.4665], ["O", 0.3913, 0.5895, 0.9772], ["B", 0.4539, 0.6556, 0.0409], ["O", 0.7066, 0.439, 0.1101], ["O", 0.7463, 0.5447, 0.5967], ["O", 0.664, 0.6142, 0.1273], ["B", 0.0525, 0.6192, 0.6868], ["O", 0.9915, 0.7802, 0.9284], ["B", 0.2236, 0.3139, 0.8518], ["O", 0.2879, 0.249, 0.9009], ["B", 0.1719, 0.8075, 0.2094], ["B", 0.1032, 0.3377, 0.7079], ["B", 0.4666, 0.0919, 0.9207], ["B", 0.041, 0.9411, 0.2955], ["B", 0.6341, 0.6991, 0.0791], ["Sc", 0.4054, 0.5541, 0.4017], ["B", 0.2772, 0.1422, 0.891], ["B", 0.3365, 0.6944, 0.2211], ["O", 0.8009, 0.8957, 0.0146], ["B", 0.9055, 0.2395, 0.3738], ["B", 0.5843, 0.3525, 0.4488], ["O", 0.4897, 0.0786, 0.4427], ["B", 0.3081, 0.2256, 0.4416], ["O", 0.5579, 0.5288, 0.6496], ["O", 0.4039, 0.4176, 0.2641], ["B", 0.4104, 0.2238, 0.0752], ["O", 0.1278, 0.645, 0.6189], ["O", 0.6755, 0.092, 0.3748], ["Sc", 0.602, 0.6356, 0.8141], ["O", 0.4264, 0.6964, 0.1454], ["B", 0.3064, 0.5464, 0.0387], ["B", 0.3816, 0.0492, 0.4531], ["O", 0.2498, 0.8218, 0.7177], ["O", 0.6119, 0.2644, 0.3866], ["O", 0.8276, 0.4996, 0.966], ["O", 0.0266, 0.2991, 0.6375], ["B", 0.1997, 0.4848, 0.797], ["B", 0.9936, 0.5168, 0.1376], ["O", 0.3694, 0.0836, 0.8691], ["O", 0.1315, 0.8728, 0.58], ["O", 0.0803, 0.3859, 0.4755], ["O", 0.2762, 0.7834, 0.23], ["O", 0.1358, 0.9051, 0.2404], ["O", 0.1779, 0.0959, 0.9023], ["O", 0.8222, 0.7028, 0.5462], ["B", 0.4302, 0.4197, 0.1373], ["B", 0.6511, 0.491, 0.5883], ["O", 0.9745, 0.6013, 0.7569], ["O", 0.452, 0.3207, 0.0897], ["O", 0.2198, 0.5862, 0.8066], ["O", 0.5556, 0.6864, 0.9943], ["O", 0.766, 0.6503, 0.9016], ["O", 0.305, 0.1258, 0.4676], ["Sc", 0.9304, 0.6459, 0.9177], ["O", 0.6102, 0.9225, 0.9997], ["B", 0.2207, 0.2175, 0.1812], ["B", 0.8306, 0.6741, 0.4336], ["B", 0.6942, 0.8725, 0.0429], ["O", 0.6915, 0.7027, 0.7013], ["B", 0.0539, 0.1339, 0.2691], ["O", 0.9937, 0.2207, 0.3], ["O", 0.4483, 0.6554, 0.7456], ["B", 0.4186, 0.3495, 0.3432], ["O", 0.1602, 0.9842, 0.7397], ["O", 0.6498, 0.3984, 0.5256], ["O", 0.8985, 0.4598, 0.1351], ["O", 0.1471, 0.275, 0.7791], ["O", 0.1105, 0.9251, 0.9169], ["O", 0.1528, 0.1365, 0.2113], ["O", 0.3147, 0.6143, 0.2844], ["Sc", 0.2807, 0.6767, 0.6943], ["O", 0.9202, 0.7025, 0.3721], ["B", 0.563, 0.8326, 0.3838], ["B", 0.167, 0.8059, 0.4937], ["B", 0.5832, 0.0335, 0.3941], ["B", 0.4664, 0.5912, 0.651], ["O", 0.1362, 0.4402, 0.7118], ["O", 0.8006, 0.2263, 0.3415], ["O", 0.3128, 0.1849, 0.1159], ["B", 0.8103, 0.4647, 0.0715], ["B", 0.115, 0.6444, 0.0941], ["O", 0.0105, 0.0419, 0.3011], ["B", 0.3616, 0.8473, 0.4512], ["O", 0.2782, 0.7803, 0.478], ["O", 0.5536, 0.0367, 0.8713], ["B", 0.6349, 0.9865, 0.9146], ["O", 0.2516, 0.4576, 0.4177], ["O", 0.3909, 0.5907, 0.5716], ["O", 0.4599, 0.8006, 0.4212], ["B", 0.9957, 0.7808, 0.3834], ["B", 0.6976, 0.1954, 0.3715], ["O", 0.2396, 0.4196, 0.871], ["B", 0.7523, 0.6536, 0.6187], ["O", 0.5548, 0.5958, 0.3722], ["O", 0.7481, 0.616, 0.3836], ["B", 0.1503, 0.0009, 0.8527], ["O", 0.6547, 0.5029, 0.8663], ["O", 0.6765, 0.7927, 0.1093], ["Sc", 0.2147, 0.462, 0.2497], ["O", 0.6442, 0.7622, 0.3678], ["B", 0.6248, 0.5112, 0.1205], ["O", 0.3415, 0.9506, 0.4563], ["O", 0.0985, 0.7614, 0.4177], ["O", 0.5165, 0.4945, 0.125], ["B", 0.8237, 0.9442, 0.918], ["O", 0.3231, 0.4655, 0.1012], ["O", 0.9718, 0.8751, 0.3494], ["B", 0.0104, 0.3202, 0.5308], ["B", 0.7435, 0.5459, 0.9098], ["O", 0.2406, 0.2948, 0.5019], ["O", 0.3719, 0.2553, 0.351], ["O", 0.0158, 0.5931, 0.0577], ["B", 0.6459, 0.6557, 0.3732], ["O", 0.9273, 0.9415, 0.8732], ["O", 0.9211, 0.2762, 0.4816], ["O", 0.5901, 0.931, 0.3614], ["O", 0.1023, 0.7366, 0.1547], ["O", 0.0709, 0.5118, 0.2097], ["B", 0.1829, 0.8913, 0.6802]]}, "run_times": ["r²SCAN and HSE06 on the channel's crystal in our DFT code (4 atoms): 11 s on 16 vCPUs (Intel Xeon).", "melt, quench and vibrations of the glass with PET-MAD, 6 runs (125 atoms): 2,809 to 3,180 s each on 4 vCPUs (AMD EPYC).", "r²SCAN relaxation of the glass in our DFT code, 6 runs (125 atoms): 286 to 665 s each on 16 vCPUs (AMD EPYC, Intel Xeon).", "levels of the glass in our DFT code, once with HSE06 and twice with dielectric-dependent PBE0, 6 runs (125 atoms): 244 to 574 s each on 16 vCPUs (AMD EPYC, Intel Xeon).", "melt and quench of the insulator on the channel with PET-MAD, 10 runs (312 atoms): 1,058 to 1,781 s each on 16 vCPUs (AMD EPYC).", "r²SCAN relaxation of the stack in our DFT code, 10 runs (402 atoms): 544 to 1,345 s each on 16 vCPUs (Intel Xeon)."]}